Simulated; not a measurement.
{"formula": "Li3VO4·6H2O", "space_group": "R3", "property": "electric field gradients and quadrupole couplings", "method": {"name": "r²SCAN", "program": "dft", "known_error": "In our tests on 74 crystals, 83 quadrupole couplings of various elements lay typically 10% from the measured ones, and within 25% four times in five, though small ones can be far off."}, "notes": ["The gradients are for atoms at rest. Vzz is the tensor's principal value of largest size. A coupling is the size of eQVzz/h, for the isotope's tabulated quadrupole moment Q (Stone, IAEA, INDC(NDS)-0833, 2021). A site's number counts its element's sites in the structure's order.", "Our tests had no ²H. Where water or a CH₃, NH₃ or NH₄ group turns, a measured coupling is an average, and can be far smaller.", "The remaining notes are on the crystal's structure and ground state.", "In a chromate or an alkali metal's vanadate, the gap in r²SCAN can be too wide, as four were by 15 to 23% in our tests."], "caution": "Some of these results are doubtful; see the notes after them.", "values": {"sites": {"Li": {"Vzz_1e21_V_per_m2": 0.059, "asymmetry": 0.71, "isotope": "7Li", "quadrupole_coupling_size_MHz": 0.057, "highest_NQR_line_MHz": 0.031}, "V": {"Vzz_1e21_V_per_m2": -0.83, "asymmetry": 0.0, "Vzz_axis": "along c (towards a neighbouring O)", "isotope": "51V", "quadrupole_coupling_size_MHz": 1.05, "highest_NQR_line_MHz": 0.224}, "O1": {"Vzz_1e21_V_per_m2": 1.58, "asymmetry": 0.0, "isotope": "17O", "quadrupole_coupling_size_MHz": 0.978, "highest_NQR_line_MHz": 0.293}, "O2": {"Vzz_1e21_V_per_m2": -10.9, "asymmetry": 0.89, "isotope": "17O", "quadrupole_coupling_size_MHz": 6.72, "highest_NQR_line_MHz": 1.81}, "O3": {"Vzz_1e21_V_per_m2": -11.3, "asymmetry": 0.84, "isotope": "17O", "quadrupole_coupling_size_MHz": 7.01, "highest_NQR_line_MHz": 1.9}, "O4": {"Vzz_1e21_V_per_m2": 1.64, "asymmetry": 0.28, "isotope": "17O", "quadrupole_coupling_size_MHz": 1.02, "highest_NQR_line_MHz": 0.301}, "H1": {"Vzz_1e21_V_per_m2": 2.81, "asymmetry": 0.1, "isotope": "2H", "quadrupole_coupling_size_MHz": 0.194, "highest_NQR_line_MHz": 0.151}, "H2": {"Vzz_1e21_V_per_m2": 2.9, "asymmetry": 0.11, "isotope": "2H", "quadrupole_coupling_size_MHz": 0.201, "highest_NQR_line_MHz": 0.156}, "H3": {"Vzz_1e21_V_per_m2": 2.75, "asymmetry": 0.12, "isotope": "2H", "quadrupole_coupling_size_MHz": 0.19, "highest_NQR_line_MHz": 0.148}, "H4": {"Vzz_1e21_V_per_m2": 2.75, "asymmetry": 0.13, "isotope": "2H", "quadrupole_coupling_size_MHz": 0.19, "highest_NQR_line_MHz": 0.149}}}, "structure": {"cell": {"a": 9.581, "c": 8.663}, "sites": [["Li", "9b", 0.0385, 0.8146, 0], ["V", "3a", 0, 0, 0.564], ["O", "3a", 0, 0, 0.3662], ["O", "9b", 0.0102, 0.7609, 0.2242], ["O", "9b", 0.1646, 0.4624, 0.6022], ["O", "9b", 0.1822, 0.0344, 0.6323], ["H", "9b", 0.0017, 0.8491, 0.2767], ["H", "9b", 0.0854, 0.3462, 0.618], ["H", "9b", 0.1191, 0.781, 0.2553], ["H", "9b", 0.1726, 0.4724, 0.4873]], "relaxed_in": "r²SCAN", "starting_structure": "a calculated one from the Materials Project"}, "ground_state": {"method": "r²SCAN", "program": "dft", "energy_above_hull_meV_per_atom": 5, "magnetic_order": "none"}, "notes_on_the_results": {"notes": ["By Löwdin's projections, V's d orbitals hold 3.27 electrons, and dxy + dx²−y² − (dxz + dyz)/2 − dz² is −0.01, with z along the axis of Vzz. These counts move charge from anions to cations, so they compare only between sites with like neighbours, and to about 0.03 electron. A positive imbalance makes Vzz more positive, but uneven p orbitals, which aren't counted, often outweigh it.", "Where the asymmetry is near 1, Vzz's sign and axis say little."]}, "run_times": {"this_property": ["r²SCAN single point with electric field gradients (26 atoms, 160 k-points): 7 s on 16 vCPUs (AMD EPYC).", "r²SCAN single point (26 atoms, 160 k-points): 12 s on 16 vCPUs (AMD EPYC).", "Together these used 5.1 vCPU-minutes."]}}